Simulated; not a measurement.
{"formula": "Sr2YInTe5", "space_group": "Cmc2_1", "property": "effective masses", "method": {"name": "r²SCAN+rVV10 without spin–orbit coupling or phonons, as the bare bands' conductivity masses, averaged over each edge's carriers at 300 K", "program": "The DFT code and BoltzTraP2 26.3.1", "known_error": "In our tests against HSE06 with spin–orbit coupling, r²SCAN's mean masses were 8% off for the electrons of 12 semiconductors and 13% off for the holes of nine, which were mostly too light."}, "notes": ["A carrier's mass is the harmonic mean over directions.", "The distance to the next band is the least at one k-point, among the states within 0.1 eV of the edge.", "Spin–orbit coupling on its heavy atoms can change the masses markedly.", "The remaining notes are on the crystal's structure and ground state.", "The gap in r²SCAN+rVV10 is typically 20 to 30% too narrow, by our tests.", "With spin–orbit coupling a gap in r²SCAN+rVV10 is usually too narrow, so it needn't be nearer the real one than the gap without."], "values": {"electron_mass_mₑ": 0.33, "electron_masses_by_direction_mₑ": {"along a": 0.17, "along c": 0.29, "along b": 29}, "electron_density_of_states_mass_mₑ": 0.68, "effective_density_of_conduction_states_at_300_K_per_cm3": 1.4e+19, "conduction_bottom_at": "Γ", "distance_to_the_next_conduction_band_eV": 0.27, "hole_mass_mₑ": 1.1, "hole_masses_by_direction_mₑ": {"along b": 0.76, "along a": 1.1, "along c": 2.3}, "hole_density_of_states_mass_mₑ": 1.7, "effective_density_of_valence_states_at_300_K_per_cm3": 5.5e+19, "valence_top_at": "Γ", "distance_to_the_next_valence_band_eV": 0.0}, "structure": {"cell": {"a": 4.44, "b": 19.789, "c": 13.909}, "sites": [["Sr", "4a", 0, 0.1178, 0], ["Sr", "4a", 0, 0.1302, 0.3611], ["Y", "4a", 0, 0.209, 0.6591], ["In", "4a", 0, 0.4447, 0.2423], ["Te", "4a", 0, 0.0482, 0.6212], ["Te", "4a", 0, 0.2898, 0.0095], ["Te", "4a", 0, 0.3095, 0.3176], ["Te", "4a", 0, 0.3602, 0.6778], ["Te", "4a", 0, 0.495, 0.9175]], "relaxed_in": "r²SCAN+rVV10", "starting_structure": "a calculated one from the Alexandria database"}, "ground_state": {"method": "r²SCAN+rVV10", "program": "dft", "energy_above_hull_meV_per_atom": 12, "magnetic_order": "none"}, "run_times": {"this_property": ["r²SCAN+rVV10 single point with band energies, 6 runs (18 atoms, 20 k-points): from 29 s (bands at 28 k-points) to 5.6 min (bands at 320 k-points) on 16 vCPUs, summing to 14 min.", "r²SCAN+rVV10 single point with band energies (18 atoms, 20 k-points, bands at 1 k-point): 52 s on 4 vCPUs (Intel Xeon).", "BoltzTraP2, band interpolation and Boltzmann transport (18 atoms, 8 bands, 617 irreducible k-points): 13 s on 4 vCPUs (AMD EPYC).", "Together these used 3.7 vCPU-hours."]}}